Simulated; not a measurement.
{"formula": "Na2Co(SO4)2·4H2O", "space_group": "P2_1/c", "property": "effective masses", "method": {"name": "r²SCAN+U without spin–orbit coupling or phonons, as the bare bands' conductivity masses, averaged over each edge's carriers at 300 K", "program": "The DFT code and BoltzTraP2 26.3.1"}, "notes": ["A carrier's mass is the harmonic mean over directions.", "The distance to the next band is the least at one k-point, among the states within 0.1 eV of the edge.", "A density-of-states mass is that of one band with both spins which would hold as many carriers.", "The moments are held in their order, which a real crystal may have lost at 300 K. Another order, even of nearly the same energy, can halve or double a heavy mass.", "Values are capped at 50 mₑ. A heavier mass is only rough, and the interpolation's noise can make it far too light.", "These masses can depend strongly on the U, and with the same U two codes differed by a quarter in one of our tests. Real carriers in such a crystal may hop as small polarons, which are left out.", "Coordinates of k are in the reciprocal axes of the conventional cell.", "The remaining notes are on the crystal's structure and ground state.", "In our tests on oxides, the gap in r²SCAN with a U missed measured ones by 0.5 eV on average, and was about as often too wide as too narrow.", "r²SCAN+U can choose the wrong magnetic order, or give one to a crystal that really has none."], "caution": "Some of these results are doubtful; see the notes after them.", "structure": {"cell": {"a": 5.488, "b": 8.204, "c": 11.06, "beta": 99.76}, "sites": [["Na", "4e", 0.1213, 0.0737, 0.364], ["Co", "2a", 0, 0, 0], ["H", "4e", 0.2233, 0.6404, 0.3419], ["H", "4e", 0.2331, 0.0498, 0.8175], ["H", "4e", 0.2405, 0.7221, 0.0125], ["H", "4e", 0.3282, 0.6967, 0.6373], ["S", "4e", 0.3754, 0.213, 0.6368], ["O", "4e", 0.1238, 0.54, 0.3336], ["O", "4e", 0.1794, 0.715, 0.5764], ["O", "4e", 0.208, 0.0855, 0.5791], ["O", "4e", 0.3211, 0.1284, 0.0736], ["O", "4e", 0.3554, 0.2289, 0.7693], ["O", "4e", 0.3624, 0.6707, 0.8701]], "relaxed_in": "r²SCAN+U (U = 2.3 eV on Co)", "starting_structure": "a calculated one from the Materials Project"}, "values": {"electron_mass_mₑ": "over 50", "electron_masses_by_direction_mₑ": {"at 5° from a": "over 50", "along b": "over 50", "at 5° from the normal to the ab plane": "over 50"}, "electron_density_of_states_mass_mₑ": 18, "effective_density_of_conduction_states_at_300_K_per_cm3": 1.9e+21, "conduction_bottom_at": "zone-boundary point k = (0.5, 0, 0)", "distance_to_the_next_conduction_band_of_its_spin_eV": 0.0, "distance_to_the_conduction_bottom_of_the_other_spin_eV": 1.26, "hole_mass_mₑ": "over 50", "hole_masses_by_direction_mₑ": {"at 7° from the normal to the ab plane": "over 50", "along b": "over 50", "at 7° from a": "over 50"}, "hole_density_of_states_mass_mₑ": 12, "effective_density_of_valence_states_at_300_K_per_cm3": 1e+21, "valence_top_at": "Γ", "distance_to_the_next_valence_band_of_its_spin_eV": 0.0, "distance_to_the_valence_top_of_the_other_spin_eV": 0.24}, "ground_state": {"method": "r²SCAN+U", "program": "dft", "energy_above_hull_meV_per_atom": 0, "magnetic_order": "ferromagnetic", "kind_of_order_is_decided_in_this_method": false}, "notes_on_the_results": {"notes": ["Electrons, whose edge lies at the zone-boundary point k = (0.5, 0, 0): 200 mₑ at 5° from a, 350 along b and 420 at 5° from the normal to the ab plane, with a harmonic mean of 290. Their density-of-states mass, that of one band with both spins which would hold as many carriers as all their valleys do, is 17.8 mₑ. At the edge's own wavevector, the next band of its spin lies 0.02 eV higher. Among the states within 0.1 eV of the edge, that vertical distance falls to zero. The other spin's edge lies about 1.26 eV higher.", "Holes, whose edge lies at Γ: 51 mₑ at 7° from the normal to the ab plane, 68 along b and 120 at 7° from a, with a harmonic mean of 71. Their density-of-states mass, that of one band with both spins which would hold as many carriers as all their valleys do, is 12.0 mₑ. At the edge's own wavevector, the next band of its spin lies 0.07 eV lower. Among the states within 0.1 eV of the edge, that vertical distance falls to zero. The other spin's edge lies about 0.24 eV lower.", "A check of the slopes at some points suggests that the interpolation makes the electrons about 11% too heavy.", "The remaining notes are on the crystal's structure and ground state.", "The magnetic order is undecided, since the lowest states are too close to rank with confidence."], "on_the_method": {"known_error": "We have no test on magnets or on bands as narrow as its electrons' and holes', whose masses depend strongly on the functional and the U, and whose real carriers often hop as small polarons."}}, "run_times": {"this_property": ["r²SCAN+U single point with band energies, 4 runs (50 atoms, 84 k-points, spin-polarised): from 41 s (bands at 38 k-points) to 4.6 min (bands at 320 k-points) on 16 vCPUs (AMD EPYC), summing to 9.0 min.", "BoltzTraP2, band interpolation and Boltzmann transport (50 atoms, 10 bands, 52 irreducible k-points): 3 s on 4 vCPUs (AMD EPYC).", "Together these used 2.4 vCPU-hours."]}}